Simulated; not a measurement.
{"formula": "C6H13N3O9S2", "space_group": "P-1", "property": "band gap", "method": {"name": "HSE06, without phonons or spin–orbit coupling, but for the values that name the coupling", "program": "dft", "known_error": "In our tests on crystals of molecules or rare-gas atoms, HSE06's gap was 2 to 4.6 eV narrower than our G₀W₀'s and 3.8 narrower than one measured band gap, though 0.3 above one edge of absorption."}, "notes": ["Coordinates of k are in the reciprocal axes of the conventional cell."], "values": {"band_gap_eV": 4.51, "gap_type": "direct", "valence_top_at": "zone-boundary point k = (0.5, 0.5, 0)", "conduction_bottom_at": "zone-boundary point k = (0.5, 0.5, 0)", "least_direct_gap_eV": 4.51, "band_gap_with_spin_orbit_eV": 4.51}, "structure": {"cell": {"a": 6.844, "b": 7.374, "c": 12.459, "alpha": 89.05, "beta": 81.9, "gamma": 85.56}, "sites": [["C", "2i", 0.2026, 0.0477, 0.4095], ["C", "2i", 0.2084, 0.386, 0.4036], ["C", "2i", 0.2238, 0.2242, 0.4607], ["C", "2i", 0.2666, 0.2255, 0.5667], ["C", "2i", 0.2735, 0.5479, 0.5551], ["C", "2i", 0.2925, 0.3894, 0.6142], ["H", "2i", 0.077, 0.7242, 0.8358], ["H", "2i", 0.0915, 0.9519, 0.8638], ["H", "2i", 0.1568, 0.7787, 0.9513], ["H", "2i", 0.1639, 0.9301, 0.2817], ["H", "2i", 0.177, 0.3975, 0.3208], ["H", "2i", 0.222, 0.6617, 0.4105], ["H", "2i", 0.2656, 0.2672, 0.9156], ["H", "2i", 0.2813, 0.0984, 0.6108], ["H", "2i", 0.2911, 0.6817, 0.5853], ["H", "2i", 0.3267, 0.3959, 0.6961], ["H", "2i", 0.3052, 0.4264, 1.0056], ["H", "2i", 0.3858, 0.2068, 1.022], ["H", "2i", 0.4978, 0.3285, 0.9242], ["O", "2i", 0.013, 0.49, 0.1906], ["O", "2i", 0.0754, 0.1927, 0.8503], ["O", "2i", 0.1537, 0.0599, 0.3115], ["O", "2i", 0.1943, 0.7283, 0.2519], ["O", "2i", 0.2285, 0.6562, 0.0604], ["O", "2i", 0.231, 0.9048, 0.458], ["O", "2i", 0.3869, 0.8709, 0.699], ["O", "2i", 0.4699, 0.622, 0.8207], ["O", "2i", 0.4853, 0.9372, 0.875], ["N", "2i", 0.1515, 0.8192, 0.8709], ["N", "2i", 0.2327, 0.5408, 0.4528], ["N", "2i", 0.3614, 0.3073, 0.9664], ["S", "2i", 0.0888, 0.6684, 0.1639], ["S", "2i", 0.4047, 0.8111, 0.8082]], "relaxed_in": "r²SCAN+rVV10", "starting_structure": "a measured one from the Crystallography Open Database"}, "ground_state": {"method": "r²SCAN+rVV10", "program": "dft", "energy_above_hull_meV_per_atom": 120, "band_gap_eV": 3.27, "magnetic_order": "none"}, "notes_on_the_results": {"notes": ["The conduction bands are as low at the zone-boundary point k = (0.5, 0.5, 0.5), to within 0.01 eV.", "Spin–orbit coupling doesn't change the gap in r²SCAN on this structure, and so is taken not to change HSE06's.", "The remaining notes are on the crystal's structure and ground state.", "Its volume ends 5% smaller than in the measured structure from which it began. The calculation leaves out thermal and zero-point expansion."]}, "run_times": {"this_property": ["HSE06 single point with band energies (66 atoms, 12 k-points, bands at 7 k-points): 47 s on 32 vCPUs (Intel Xeon).", "r²SCAN single point, 2 runs (66 atoms): 9 s (18 k-points) and 36 s (72 k-points) on 16 vCPUs (Intel Xeon).", "r²SCAN single point with band energies, 2 runs (66 atoms, 18 k-points): 27 s (bands at 94 k-points) and 38 s (bands at 52 k-points) on 16 vCPUs.", "r²SCAN+SOC single point with band energies (66 atoms, 18 k-points, with a search for the band edges over many further k-points): 54 s on 16 vCPUs (Intel Xeon).", "Together these used 69 vCPU-minutes.", "Of these, the runs added for a study of the band edges with spin–orbit coupling (methods run: r²SCAN, r²SCAN+SOC) used 44 vCPU-minutes.", "A calculation may also rest on runs that weren't added for it."]}}